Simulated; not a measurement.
{"subject": "Diffusion of one Pd adatom at a close-packed step of Au(100)", "series": ["Adatoms at a close-packed step of Au(100), in which the adatom changes", "Pd adatoms at a close-packed step of metals' fcc (100) faces, in which the substrate's metal changes"], "substrate": "The cell has Au₈₀ and one adatom, in 11.60 × 13.29 Å at 84°, and is 24.1 Å high. It was cut from the fcc crystal (a = 4.101 Å in r²SCAN+rVV10), with close-packed rows along x, and its lowest 40 atoms are held. The slab is the vicinal (9 1 1) face, whose straight steps have no kinks and lie only four or five rows apart. The clean slab was relaxed in each semilocal method, also from one random shake, which found nothing lower by over 0.02 eV. No other reconstruction was tried, whatever the real face does.", "method": {"r²SCAN+rVV10": "Plane-wave PAW in the DFT code, with a cutoff of 450 eV (the middle of a smooth one), 3 × 3 k-points centred on Γ, Gaussian smearing of 0.15 eV extrapolated to zero, and a dipole correction. Sites and saddles were run without spin, unless a test of each found a lower magnetic state. Each site and saddle is converged to 0.03 eV/Å on DFT's own forces, and each saddle's DFT curvature along its path is negative or nearly zero, unless a doubt says otherwise. Forces had an SCF tolerance of 1e-6 eV an atom, which is looser than the default. Each energy had the default, and the program's search for lower electronic states.", "PBEsol": "Converged in the same way at its own lattice constant (-0.4%), with a cutoff of 420 eV. Its points began at r²SCAN+rVV10's, and it had no search of its own for other sites or paths.", "RPBE": "Converged in the same way at its own lattice constant (+2.4%), with a cutoff of 420 eV. Its points began at r²SCAN+rVV10's, and it had no search of its own for other sites or paths.", "search": "The learned potential PET-MAD-S v1.6.0, corrected to this case's 29 r²SCAN+rVV10 points, proposed the structures. From 19 unlike places it found 4 sites and traced 6 paths between sites, and 1 exchange with one surface atom, of which DFT followed the lowest if it came within about 0.6 eV of the hops. Every energy here is DFT's, but which sites a saddle joins, and the stability of each point in other directions, rest on that corrected potential.", "left_out": "The energies have no zero-point or thermal part, and no spin–orbit coupling. The cell is neutral, and the surface has no defects but those named."}, "known_errors": ["Against 5 measured barriers along steps, r²SCAN+rVV10's median error is 35% (0.27 eV), and against 10 measured Ehrlich–Schwoebel barriers it is 0.15 eV (120% of their mean size), with 0.68 eV the worst. PBEsol's are 39% and 136%, and RPBE's 30% and 98%. Always guessing the median measured value would err by 18% and 0.05 eV (44%), so both miss our marks. It was noticed afterwards that one measured descent probably counts from a trap at the step's brink. Counted so, r²SCAN+rVV10's median error falls to 0.10 eV (85%), which still misses. Real steps have kinks, at which descent can be easier. On flat faces, mostly of metals, r²SCAN+rVV10's barriers have a median error of 26% against 87 measurements, which misses our mark of 20%.", "Against 26 measured adsorption energies of metal atoms, nearly all on metals, r²SCAN+rVV10's median error is 26% (0.53 eV; always guessing the measured median gives 15%), and it binds too strongly in 21. That misses our mark of 10%.", "A harder search from other starts, begun on another potential, was made for 7 random cases of this sort (1 slower one had not ended, and may do worse). It changed none of 27 barriers by over 0.03 eV, and 1 more had a value in only one of the searches. Rearranged structures are only met by chance, and it met one over 0.1 eV below the usual search's lowest in none of those cases.", "In 4 random cases at steps, one more layer with a finer k-mesh and more vacuum changed barriers by a mean of 0.02 eV (4% of their mean size) and at most 0.05 eV, and adsorption energies by a mean of 0.01 eV (1% or less of their mean size) and at most 0.01 eV. It changed one case's Ehrlich–Schwoebel barriers by more, from +0.09 to -0.06 eV by a hop, and from -0.07 to -0.16 by exchange. Wider terraces weren't tried. "], "meanings": "An adsorption energy is from the clean slab and the free atom, and is negative where the atom binds. The terrace's hop runs along the step, between the first and second rows behind the edge's own. A barrier for descending counts from the lowest site at the brink, or from the terrace's if the brink has none. An Ehrlich–Schwoebel barrier is the descent's saddle less that of the terrace's hop. In an exchange the adatom takes the place of an atom of the edge, and pushes it out to the step's foot. Exchange on the terrace and along the foot isn't covered, though on some (100) faces it is the terrace's easier move.", "energies_eV": {"barrier for hopping on the terrace": {"r²SCAN+rVV10": 0.917, "PBEsol": 0.972, "RPBE": 0.759}, "barrier for hopping along the step's foot": {"r²SCAN+rVV10": 0.514, "PBEsol": 0.56, "RPBE": 0.421}, "barrier for descending by a hop": {"r²SCAN+rVV10": 1.174, "PBEsol": 1.217, "RPBE": 0.898}, "Ehrlich–Schwoebel barrier, by a hop": {"r²SCAN+rVV10": 0.211, "PBEsol": 0.193, "RPBE": 0.084}, "barrier for descending by exchange": {"r²SCAN+rVV10": 0.483, "PBEsol": 0.567, "RPBE": 0.386}, "Ehrlich–Schwoebel barrier, by exchange": {"r²SCAN+rVV10": -0.479, "PBEsol": -0.458, "RPBE": -0.429}, "energy at the step's foot, from the terrace": {"r²SCAN+rVV10": -0.253, "PBEsol": -0.239, "RPBE": -0.127}, "adsorption energy at the step's foot": {"r²SCAN+rVV10": -4.014, "PBEsol": -3.967, "RPBE": -2.739}}, "agreement_between_methods": ["The barrier for hopping along the step's foot spans 0.139 eV among these 3 methods, or 28% of their mean size.", "The adsorption energy at the step's foot spans 1.275 eV among these 3 methods, or 36% of their mean size.", "Of descent by a hop and descent by exchange, descent by exchange is lower in r²SCAN+rVV10, PBEsol and RPBE.", "They agree on the sign of each energy that more than one of them gives."], "rates_per_second": {"about": "At 25, 100, 250 and 400 °C, for crossing one copy of that saddle from the site that its barrier counts from, by transition-state theory with no tunnelling or recrossing. Every method takes r²SCAN+rVV10's prefactors, which treat the adatom alone, on a held slab, as a quantum harmonic oscillator. The prefactors haven't been checked against measurements, and an error of 0.1 eV in a barrier changes a rate 49-fold at 25 °C and 5.6-fold at 400 °C.", "hopping on the terrace": {"prefactor": "3.1e12, 3.1e12, 3.1e12, 3.1e12 (from vibrations of 3.5, 3.6 and 4.1 THz at the site, and 3.7 and 4.7 THz across the saddle)", "r²SCAN+rVV10": "9.8e-4, 1.3e0, 4.5e3, 4.2e5", "PBEsol": "1.1e-4, 2.3e-1, 1.3e3, 1.6e5", "RPBE": "4.6e-1, 1.7e2, 1.5e5, 6.4e6", "fastest_over_slowest": "4.0e3, 7.5e2, 1.1e2, 39"}, "hopping along the step's foot": {"prefactor": "3.8e12, 3.8e12, 3.8e12, 3.8e12 (from vibrations of 3.4, 3.4 and 4.1 THz at the site, and 2.7 and 4.7 THz across the saddle)", "r²SCAN+rVV10": "7.8e3, 4.3e5, 4.2e7, 5.4e8", "PBEsol": "1.3e3, 1.0e5, 1.5e7, 2.4e8", "RPBE": "2.9e5, 7.8e6, 3.3e8, 2.7e9", "fastest_over_slowest": "2.2e2, 75, 22, 11"}, "descending by a hop": {"prefactor": "3.2e12, 3.2e12, 3.2e12, 3.2e12 (from vibrations of 3.6, 3.6 and 4.1 THz at the site, and 3.7 and 4.6 THz across the saddle)", "r²SCAN+rVV10": "4.6e-8, 4.5e-4, 1.6e1, 5.2e3", "PBEsol": "8.6e-9, 1.2e-4, 6.0e0, 2.5e3", "RPBE": "2.1e-3, 2.4e0, 7.1e3, 6.0e5", "fastest_over_slowest": "2.5e5, 2.0e4, 1.2e3, 2.4e2"}, "descending by exchange": {"prefactor": "3.1e12, 3.1e12, 3.1e12, 3.1e12 (assumed to be that for hopping on the terrace, so these rates may be tenfold off or more)", "r²SCAN+rVV10": "2.1e4, 9.2e5, 6.8e7, 7.4e8", "PBEsol": "8.0e2, 6.8e4, 1.1e7, 1.7e8", "RPBE": "9.2e5, 1.9e7, 5.9e8, 4.0e9", "fastest_over_slowest": "1.1e3, 2.8e2, 55, 23"}}, "sites_and_saddles_in_r²SCAN+rVV10": {"terrace site": {"nearest_neighbours_A": "2 Au at 2.65, 2 Au at 2.66", "distance_beyond_the_edge's_row_A": -4.24, "height_over_the_edge's_row_A": 1.69, "most_displaced_atom_of_the_slab": "Au, by 0.14 Å", "adatom's_Bader_charge_e": 0.06, "adatom's_Hirshfeld_moment_muB": 0.0, "change_in_the_work_function_eV": -0.15, "atoms_around_the_adatom_A": "Pd 0.00 0.00 0.00; Au 1.55 1.70 -1.33; Au -1.55 1.70 -1.32; Au -1.54 -1.27 -1.76; Au 1.54 -1.27 -1.75; Au 0.00 0.52 -3.49"}, "saddle on the terrace": {"energy_over_the_terrace_site_eV": 0.917, "nearest_neighbours_A": "1 Au at 2.55, 1 Au at 2.56", "distance_beyond_the_edge's_row_A": -4.23, "height_over_the_edge's_row_A": 2.04, "most_displaced_atom_of_the_slab": "Au, by 0.23 Å", "adatom's_Bader_charge_e": 0.08, "adatom's_Hirshfeld_moment_muB": 0.0, "change_in_the_work_function_eV": -0.21, "adatom's_rough_share_of_the_motion_along_the_path": 0.91, "atoms_around_the_adatom_A": "Pd 0.00 0.00 0.00; Au 0.00 1.87 -1.73; Au 0.00 -1.33 -2.18; Au 2.88 1.63 -1.64; Au -2.88 1.64 -1.64; Au -2.88 -1.15 -2.05; Au 2.88 -1.17 -2.05; Au -1.43 0.57 -3.88; Au 1.44 0.56 -3.88"}, "site at the brink": {"energy_over_the_terrace_site_eV": -0.045, "nearest_neighbours_A": "2 Au at 2.65, 2 Au at 2.66", "distance_beyond_the_edge's_row_A": -1.35, "height_over_the_edge's_row_A": 1.61, "most_displaced_atom_of_the_slab": "Au, by 0.14 Å", "adatom's_Bader_charge_e": 0.05, "adatom's_Hirshfeld_moment_muB": 0.0, "change_in_the_work_function_eV": -0.15, "atoms_around_the_adatom_A": "Pd 0.00 0.00 0.00; Au -1.54 -1.32 -1.71; Au 1.55 -1.32 -1.70; Au 1.55 1.68 -1.36; Au -1.54 1.69 -1.36; Au 0.00 0.54 -3.45"}, "saddle of the descent by a hop": {"energy_over_the_terrace_site_eV": 1.129, "nearest_neighbours_A": "2 Au at 2.55", "distance_beyond_the_edge's_row_A": 0.56, "height_over_the_edge's_row_A": 1.89, "most_displaced_atom_of_the_slab": "Au, by 0.18 Å", "adatom's_Bader_charge_e": 0.08, "adatom's_Hirshfeld_moment_muB": 0.0, "change_in_the_work_function_eV": -0.26, "adatom's_rough_share_of_the_motion_along_the_path": 0.95, "atoms_around_the_adatom_A": "Pd 0.00 0.00 0.00; Au 1.63 -0.28 -1.95; Au -1.63 -0.28 -1.95; Au 0.00 1.66 -3.32; Au 1.45 -3.11 -2.27; Au -1.44 -3.12 -2.27"}, "saddle of the descent by exchange": {"energy_over_the_terrace_site_eV": 0.438, "nearest_neighbours_A": "2 Au at 2.59, 1 Au at 2.62, 1 Au at 2.71, 1 Au at 2.75", "distance_beyond_the_edge's_row_A": -1.04, "height_over_the_edge's_row_A": 0.8, "most_displaced_atom_of_the_slab": "Au, by 1.23 Å, with its neighbours 1 Pd at 2.59, 1 Au at 2.64, 1 Au at 2.76, 1 Au at 2.77 Å", "adatom's_Bader_charge_e": 0.05, "adatom's_Hirshfeld_moment_muB": 0.0, "change_in_the_work_function_eV": -0.02, "adatom's_rough_share_of_the_motion_along_the_path": 0.45, "atoms_around_the_adatom_A": "Pd 0.00 0.00 0.00; Au -1.31 2.23 -0.14; Au -1.16 -2.13 -0.91; Au 2.26 1.20 -0.56; Au 0.52 0.11 -2.65; Au 1.93 -1.74 -0.91; Au -2.26 0.09 -2.59; Au 0.54 2.97 -2.07; Au -3.84 1.22 -0.60"}, "site at the step's foot": {"energy_over_the_terrace_site_eV": -0.253, "nearest_neighbours_A": "1 Au at 2.65, 1 Au at 2.66, 2 Au at 2.73, 1 Au at 2.82", "distance_beyond_the_edge's_row_A": 2.92, "height_over_the_edge's_row_A": -0.2, "most_displaced_atom_of_the_slab": "Au, by 0.24 Å", "adatom's_Bader_charge_e": 0.06, "adatom's_Hirshfeld_moment_muB": 0.0, "change_in_the_work_function_eV": -0.06, "atoms_around_the_adatom_A": "Pd 0.00 0.00 0.00; Au 1.57 -1.04 -1.87; Au -1.58 -1.04 -1.87; Au -1.50 1.84 -1.34; Au 1.48 1.86 -1.34; Au 0.00 -2.81 -0.22; Au -0.01 0.63 -3.63; Au 2.92 -2.93 -0.23; Au -2.93 -2.94 -0.23"}, "saddle along the step's foot": {"energy_over_the_terrace_site_eV": 0.26, "nearest_neighbours_A": "1 Au at 2.56, 1 Au at 2.78, 1 Au at 2.79, 1 Au at 2.81", "distance_beyond_the_edge's_row_A": 2.48, "height_over_the_edge's_row_A": 0.25, "most_displaced_atom_of_the_slab": "Au, by 0.45 Å", "adatom's_Bader_charge_e": 0.07, "adatom's_Hirshfeld_moment_muB": 0.0, "change_in_the_work_function_eV": -0.09, "adatom's_rough_share_of_the_motion_along_the_path": 0.73, "atoms_around_the_adatom_A": "Pd 0.00 0.00 0.00; Au -0.01 -0.59 -2.49; Au 1.44 -2.31 -0.58; Au -1.46 -2.31 -0.59; Au -0.01 2.27 -1.66; Au 2.90 -0.37 -2.00; Au -2.92 -0.38 -2.01; Au 2.87 2.39 -1.74; Au -2.90 2.38 -1.74"}}, "clean_surface": {"work_function_eV": {"r²SCAN+rVV10": 5.13, "PBEsol": 5.18, "RPBE": 4.89}}, "free_atom": {"moment_muB": {"r²SCAN+rVV10": 0.0, "PBEsol": 0.0, "RPBE": 0.0}}, "run_times": ["r²SCAN+rVV10 relaxation of a bulk metal in the DFT code (1 atoms): 8 s on 8 vCPUs (AMD EPYC).", "r²SCAN+rVV10 relaxation of a clean slab (80 atoms): 1,035 s on 16 vCPUs (AMD EPYC 9755).", "search for sites and paths on the learned potential PET-MAD-S v1.6.0 (81 atoms): 253 s on 8 vCPUs (Intel Xeon).", "r²SCAN+rVV10 single points that steer the search in the DFT code, 6 runs (81 atoms): 19 to 25 s each on one H100.", "search for sites and paths on the learned potential PET-MAD-S v1.6.0, corrected to the DFT points so far, 3 runs (81 atoms): 181 to 437 s each on 8 vCPUs (Intel Xeon).", "r²SCAN+rVV10 points that settle a minimum, and its search for lower states, in the DFT code, 3 runs (81 atoms): 38 to 41 s each on one H100.", "r²SCAN+rVV10 points that settle a saddle, and its search for lower states, in the DFT code, 5 runs (81 atoms): 43 to 60 s each on one H100.", "r²SCAN+rVV10 single point of a clean slab, with the search for lower states, in the DFT code (80 atoms): 721 s on 16 vCPUs (AMD EPYC).", "r²SCAN+rVV10 states of a free atom in the DFT code (1 atoms): 108 s on 8 vCPUs (AMD EPYC).", "r²SCAN+rVV10 single points for the adatom's vibrations in the DFT code, 6 runs (81 atoms): 24 to 42 s each on one H100.", "PBEsol relaxation of a bulk metal in the DFT code (1 atoms): 7 s on 8 vCPUs (AMD EPYC).", "PBEsol relaxation of a clean slab, 2 runs (80 atoms): 87 to 817 s each on 16 vCPUs (Intel Xeon 6975P-C, Intel Xeon Platinum 8488C).", "PBEsol single point of a clean slab, with the search for lower states, in the DFT code (80 atoms): 424 s on 16 vCPUs (Intel Xeon 6975P-C).", "PBEsol states of a free atom in the DFT code (1 atoms): 14 s on 8 vCPUs (AMD EPYC).", "PBEsol points that settle a minimum, and its search for lower states, in the DFT code, 3 runs (81 atoms): 28 to 30 s each on one H100.", "PBEsol points that settle a saddle, and its search for lower states, in the DFT code, 4 runs (81 atoms): 31 to 38 s each on one H100.", "RPBE relaxation of a bulk metal in the DFT code (1 atoms): 7 s on 8 vCPUs (AMD EPYC).", "RPBE relaxation of a clean slab, 2 runs (80 atoms): 122 to 603 s each on 16 vCPUs (AMD EPYC 9755).", "RPBE single point of a clean slab, with the search for lower states, in the DFT code (80 atoms): 672 s on 16 vCPUs (AMD EPYC 9755).", "RPBE states of a free atom in the DFT code (1 atoms): 18 s on 8 vCPUs (AMD EPYC).", "RPBE points that settle a minimum, and its search for lower states, in the DFT code, 3 runs (81 atoms): 30 to 35 s each on one H100.", "RPBE points that settle a saddle, and its search for lower states, in the DFT code, 4 runs (81 atoms): 34 to 41 s each on one H100."]}